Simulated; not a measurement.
{"formula": "In3SnBi", "space_group": "C2/m", "property": "plasma frequency and Fermi velocity", "method": {"name": "r²SCAN+rVV10", "program": "Our DFT code and BoltzTraP2 26.3.1", "known_error": "In our tests on 28 metals, its plasma frequencies missed the measured ones by 13% in the median and were mostly too high, most of all in the magnets Fe and FeSn, at 1.7 and 2.6 times the measured."}, "notes": ["BoltzTraP2 interpolated the bands from 13553 irreducible k-points. The sums over the Fermi surface are at 300 K, without spin–orbit coupling. The plasma frequency is Drude's, unscreened. All electrons are taken to have one mean free path λ, which isn't calculated. Correlations that make electrons heavier are left out."], "caution": "The crystal's structure or ground state is in some doubt; see the notes after the results.", "values": {"plasma_frequency_eV": 6.05, "rms_fermi_velocity_1e5_m_per_s": 9.33, "resistivity_times_mean_free_path_1e-16_ohm_m2": 13.6, "lowest_plasma_frequency_eV": 5.47, "highest_plasma_frequency_eV": 6.51, "resistivity_times_mean_free_path_along_best_axis_1e-16_ohm_m2": 12.2, "resistivity_times_mean_free_path_along_worst_axis_1e-16_ohm_m2": 16.2}, "structure": {"cell": {"a": 12.687, "b": 4.212, "c": 10.714, "beta": 100.78}, "sites": [["In", "4i", 0.1275, 0, 0.0074], ["In", "4i", 0.2705, 0, 0.7973], ["In", "4i", 0.3198, 0, 0.3987], ["Sn", "4i", 0.0788, 0, 0.41], ["Bi", "4i", 0.4816, 0, 0.2054]], "relaxed_in": "r²SCAN+rVV10", "starting_structure": "a calculated one from the Alexandria database"}, "ground_state": {"method": "r²SCAN+rVV10", "program": "our DFT code", "energy_above_hull_meV_per_atom": 55, "magnetic_order": "none"}, "repeats": [{"of": "a sum over the Fermi surface", "report": ["Fermi surface at 300 K, on the structure that our DFT code relaxed, by BoltzTraP2 on VASP's bands in r²SCAN+rVV10 without spin–orbit coupling.", "The plasma frequency is 6.50 eV along b, 6.11 at 18° from [10−1] and 5.44 at 8° from [101], with a root mean square of 6.03. The root-mean-square velocity is 9.29 × 10⁵ m/s. On its own k-mesh and at 300 K, this sum has 0.45 states per eV and atom at the Fermi level.", "With one mean free path for all electrons, the resistivity times that path is 12.2 × 10⁻¹⁶ Ω m² along b, 12.9 at 11° from [10−1] and 16.4 along [101], with a harmonic mean of 13.6.", "Each run chooses its own uniform k-mesh, which here has 40,368 points, so part of any difference from another run may be the mesh's."], "run_times": {"this_calculation": ["BoltzTraP2, band interpolation and Boltzmann transport, 4 runs (10 atoms): from 8 s (7 bands, 96 irreducible k-points) to 22 s (9 bands, 1,564 irreducible k-points) on 4 vCPUs, summing to 53 s.", "BoltzTraP2, band interpolation and Boltzmann transport, 2 runs (10 atoms, 9 bands): 2.1 min (4,888 irreducible k-points) and 9.3 min (10,296 irreducible k-points) on 32 vCPUs (AMD EPYC)."]}}], "notes_on_the_results": {"notes": ["The plasma frequency is 6.51 eV along b, 6.12 at 17° from [10−1] and 5.47 at 7° from [101], with a root mean square of 6.05. On their own k-mesh, these sums have 0.45 states per eV and atom at the Fermi level.", "The resistivity times λ is 12.2 × 10⁻¹⁶ Ω m² along b, 12.8 at 10° from [10−1] and 16.2 along [101], with a harmonic mean of 13.6.", "The remaining notes are on the crystal's structure and ground state.", "The crystal's relaxation moved far from the starting structure."]}, "run_times": {"this_property": ["Our DFT code, r²SCAN+rVV10 single point with band energies, 19 runs (10 atoms, 180 k-points): from 12 s (bands at 216 k-points) to 2.0 min (bands at 1,936 k-points) on 16 vCPUs, summing to 14 min.", "BoltzTraP2, band interpolation and Boltzmann transport, 4 runs (10 atoms): from 8 s (7 bands, 96 irreducible k-points) to 20 s (9 bands, 1,564 irreducible k-points) on 4 vCPUs, summing to 53 s.", "BoltzTraP2, band interpolation and Boltzmann transport, 2 runs (10 atoms, 9 bands): 57 s (4,888 irreducible k-points) and 9.3 min (13,553 irreducible k-points) on 32 vCPUs.", "Together these used 9.2 vCPU-hours."]}}